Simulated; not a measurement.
{"formula": "Cs2PbCu2Br6", "space_group": "C2/m", "property": "orbital make-up of the electronic states", "method": {"name": "r²SCAN+rVV10, with Löwdin's projections of the states", "program": "our DFT code", "known_error": "In our tests on 61 crystals, our DFT code and VASP agreed within 0.05 eV on a centre and 1 point on a share nine times in ten, but another choice of orbitals often changes a share by 10 to 60% of itself, and typically moves a centre by 0.1 eV, or by 0.3 for an early metal's d and 0.7 for a metal's p."}, "notes": ["Our DFT code projects the states on free atoms' orbitals, made orthogonal by Löwdin's method, and our own script averages over energy, so counts and shares are approximate.", "A shell's centre is the mean energy of the middle 80% of its filled states, over all its element's atoms, and its marks are the means around their 10% and 90% points. Its count includes its share of the bonds, so a formally empty shell has one too.", "Energies are from the valence-band top, and states are counted down to −12 eV, or −17 for Cs 5p, Pb 6s, Pb 6p and Br 4p. A shell may have gaps between its marks, so its centre is a mean and needn't be a level. Weight in a distant band can pull a mark far out, and the centre too.", "The shares of the highest filled and the lowest empty state are means over any states that are degenerate with them. Those within 0.3 eV can differ, since a flatter band nearby can outweigh that state.", "The empty d shell of Cs isn't projected on, so the other atoms' shares take in part of that weight.", "These states are calculated without spin–orbit coupling, which would split Br 4p, Cs 5p and Pb 6p.", "The remaining notes are on the crystal's structure and ground state.", "r²SCAN binds monovalent Cu in halides too weakly against divalent Cu and the metal, by 0.3 to 0.5 eV for each Cu atom in our tests against measurement. So it makes the real CuCl, CuBr and CuI unstable, and halides with less Cu too stable.", "r²SCAN+rVV10 puts Cu's and Ag's filled d levels too high, so such a compound's gap is typically 1 to 2 eV too narrow, and can close.", "With spin–orbit coupling a gap in r²SCAN+rVV10 is usually too narrow, so it needn't be nearer the real one than the gap without."], "caution": "Some of these results are doubtful; see the notes after them.", "values": {"filled_shells": {"Cs 5p": {"electrons_per_atom": 6.0, "centre_eV": -8.16, "lower_mark_eV": -8.2, "upper_mark_eV": -8.1}, "Pb 6s": {"electrons_per_atom": 2.0, "centre_eV": -7.48, "lower_mark_eV": -9.0, "upper_mark_eV": -2.0}, "Pb 6p": {"electrons_per_atom": 1.4, "centre_eV": null, "lower_mark_eV": null, "upper_mark_eV": -1.1}, "Cu 3d": {"electrons_per_atom": 9.8, "centre_eV": -0.97, "lower_mark_eV": -2.9, "upper_mark_eV": -0.2}, "Br 4p": {"electrons_per_atom": 5.6, "centre_eV": -2.93, "lower_mark_eV": -4.4, "upper_mark_eV": -1.3}}, "shares_within_0.3_eV_of_the_valence_band_top_percent": {"Cu 3d": 69, "Br 4p": 27, "Pb 6s": 1, "the rest": 2}, "shares_within_0.3_eV_of_the_conduction_band_bottom_percent": {"Pb 6p": 40, "Br 4p": 7, "Cu 3d": 4, "the rest": 48}, "shares_of_the_highest_filled_state_percent": {"Cu 3d": 60, "Br 4p": 34, "Pb 6s": 4, "the rest": 2}, "shares_of_the_lowest_empty_state_percent": {"Pb 6p": 41, "Cu 3d": 5, "Br 4p": 4, "the rest": 50}}, "structure": {"cell": {"a": 13.747, "b": 7.92, "c": 8.103, "beta": 121.36}, "sites": [["Cs", "4i", 0.2374, 0, 0.7279], ["Pb", "2a", 0, 0, 0], ["Cu", "4i", 0.4509, 0, 0.314], ["Br", "4i", 0.2535, 0, 0.1961], ["Br", "8j", 0.0405, 0.2501, 0.3055]], "relaxed_in": "r²SCAN+rVV10", "starting_structure": "a calculated one from the Alexandria database"}, "ground_state": {"method": "r²SCAN+rVV10", "program": "our DFT code", "energy_above_hull_meV_per_atom": 40, "magnetic_order": "none"}, "notes_on_the_results": {"notes": ["Part of Pb 6p lies far down, among the s bands, which pull its lower mark down to −15.1 eV, and can pull its centre too, which comes out at −5.08 eV, so neither is given as a value.", "The highest energy at which Cs 5p holds most of the states is −8.06 eV, and the next band begins 2.65 eV above that.", "The rest of the states lies in shells that aren't named, such as most elements' outer s, or in no orbital, as between the atoms. At the conduction-band bottom it is so large that the named shells are a poor description. Most metals' empty p shells aren't projected on, so their neighbours' counts and shares take in part of that weight.", "The remaining notes are on the crystal's structure and ground state.", "The crystal's relaxation moved far from the starting structure."]}, "run_times": {"this_property": ["Our DFT code, r²SCAN+rVV10 single point with density of states (11 atoms, 100 k-points, 800-point k-mesh for the density of states): 42 s on 16 vCPUs (Intel Xeon)."]}}